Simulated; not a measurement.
{"formula": "ZrS2", "space_group": "P-3m1", "property": "Bader charges", "method": {"name": "r²SCAN+rVV10, with Bader's analysis of the density", "program": "our DFT code", "known_error": "In our tests on over 100 crystals, our DFT code's and VASP's mean charges of an element differed by 0.01 e in the median, and by about 0.3 e at most, in perchlorates, where our DFT code's match a calculation with all the electrons."}, "notes": ["A Bader charge is not an oxidation state: in a salt it's usually smaller, and in an alloy it also counts how the atoms share the space.", "Our own script averages the atoms' charges, and gives any maximum of the density on a bond between two like atoms of a non-metal or metalloid to those atoms.", "The remaining notes are on the crystal's structure and ground state.", "The gap in r²SCAN+rVV10 is typically 20 to 30% too narrow, by our tests."], "values": {"mean_charges_e": {"Zr": 2.19, "S": -1.1}, "mean_basin_volumes_Å3": {"Zr": 12.3, "S": 28.1}}, "structure": {"cell": {"a": 3.674, "c": 5.86}, "sites": [["Zr", "1a", 0, 0, 0], ["S", "2d", "1/3", "2/3", 0.2462]], "relaxed_in": "r²SCAN+rVV10", "starting_structure": "a calculated one from the Materials Project"}, "ground_state": {"method": "r²SCAN+rVV10", "program": "our DFT code", "energy_above_hull_meV_per_atom": 0, "magnetic_order": "none"}, "run_times": {"this_property": ["Our DFT code, r²SCAN+rVV10 single point with Bader charges (3 atoms, 700 k-points): 4 s on 4 vCPUs (AMD EPYC)."]}}